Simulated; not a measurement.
{"formula": "DyPtF7", "space_group": "P2_1/c", "property": "Bader charges", "method": {"name": "r²SCAN, with Bader's analysis of the density", "program": "our DFT code", "known_error": "In our tests on ten compounds of lanthanides with 4f in the core, our DFT code's charge on the lanthanide was 0.03 to 0.08 e higher than VASP's, and no other element's differed by more."}, "notes": ["Sites are numbered by element in the order of the structure's list, and are given only where an element's atoms differ by 0.05 e or more.", "A Bader charge is not an oxidation state: in a salt it's usually smaller, and in an alloy it also counts how the atoms share the space.", "Our own script averages the atoms' charges, and gives any maximum of the density on a bond between two like atoms of a non-metal or metalloid to those atoms.", "The values leave out spin–orbit coupling.", "The remaining notes are on the crystal's structure and ground state.", "Dy is calculated as trivalent, with its 4f electrons held in the core, so their moment and levels are left out. Its PAW file is pslibrary's, regenerated with an added f projector that was set by agreement with VASP.", "The gap in r²SCAN is usually too narrow, but the 4f levels that are left out, above all Pr's and Tb's, can really lie inside a wide gap, and make the real one narrower still.", "With spin–orbit coupling a gap in r²SCAN is usually too narrow, so it needn't be nearer the real one than the gap without.", "The ground state's values with spin–orbit coupling are our DFT code's without it, plus the changes that VASP finds in r²SCAN, since our DFT code can't add it with our PAW files that hold 4f electrons in the core."], "caution": "The crystal's structure or ground state is in some doubt; see the notes after the results.", "structure": {"cell": {"a": 8.777, "b": 5.438, "c": 11.846, "beta": 117.75}, "sites": [["Dy", "4e", 0.1865, 0.239, 0.2641], ["Pt", "4e", 0.2717, 0.7423, 0.0424], ["F", "4e", 0.0229, 0.7456, 0.9492], ["F", "4e", 0.0342, 0.5948, 0.7315], ["F", "4e", 0.2557, 0.5546, 0.1755], ["F", "4e", 0.2756, 0.0382, 0.1345], ["F", "4e", 0.2756, 0.0616, 0.4577], ["F", "4e", 0.2936, 0.564, 0.4133], ["F", "4e", 0.4795, 0.2269, 0.3604]], "relaxed_in": "r²SCAN", "starting_structure": "a calculated one from the Materials Project"}, "values": {"mean_charges_e": {"Dy": 2.43, "Pt": 2.11, "F": -0.65}, "charges_of_unlike_sites_e": {"F1": -0.62, "F2": -0.78, "F3": -0.63, "F4": -0.62, "F5": -0.63, "F6": -0.62, "F7": -0.63}, "mean_basin_volumes_Å3": {"Dy": 12.6, "Pt": 12.1, "F": 13.8}}, "ground_state": {"method": "r²SCAN", "program": "our DFT code", "energy_above_hull_meV_per_atom": 0, "magnetic_order_without_4f_moments": "none"}, "notes_on_the_results": {"notes": ["The basins leave out 3% of the cell, where the density is under 0.001 electrons per bohr³.", "The remaining notes are on the crystal's structure and ground state.", "The ground state's band edges weren't searched for again with spin–orbit coupling, so its gap with that may be too wide."]}, "run_times": {"this_property": ["Our DFT code, r²SCAN single point with Bader charges (36 atoms, 80 k-points): 26 s on 16 vCPUs (AMD EPYC)."]}}